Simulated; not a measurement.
{"formula": "Rb4OsO4", "space_group": "I4/m", "property": "refractive index and optical absorption", "method": {"name": "r²SCAN by independent particles, moved to HSE06's gap, without excitons, local fields, phonons or spin–orbit coupling", "program": "dft", "known_error": "We have no test on magnets, and in our tests on 54 other crystals with direct gaps over 1.2 eV, it missed the refractive index measured below the gap by 3% on average."}, "notes": ["Spin–orbit coupling, which is left out, may change the gap and this spectrum.", "The onsets share the error of HSE06's gap. In our one test on a magnet of a 4d or 5d metal HSE06's gap was about 2 eV wider than the measured one, and in 44 magnetic insulators of 3d metals it missed by 0.7 eV on average.", "The remaining notes are on the crystal's structure and ground state.", "With spin–orbit coupling a gap in r²SCAN is usually too narrow, so it needn't be nearer the real one than the gap without.", "The magnetic orders were compared without spin–orbit coupling, which is strong on Os, and can change which is lowest.", "r²SCAN can choose the wrong magnetic order, or give one to a crystal that really has none."], "caution": "Some of these results are doubtful; see the notes after them.", "values": {"refractive_index_at_long_wavelengths": 1.89, "electronic_permittivity": 3.56, "refractive_index_at_589_nm": 1.96, "refractive_index_at_589_nm_by_polarisation": {"across c": 2.01, "along c": 1.84}, "birefringence_at_long_wavelengths": 0.158, "birefringence_at_589_nm": 0.172, "abbe_number": null, "onset_of_direct_absorption_at_1_per_μm_eV": 2.9, "onset_above_band_gap_eV": 0.62, "onset_of_direct_absorption_at_10_per_μm_eV": 2.97, "direct_absorption_at_589_nm_per_μm": 0, "efficiency_of_an_ideal_solar_cell_0.5_μm_thick_by_direct_absorption_percent": 2.8}, "structure": {"cell": {"a": 8.12, "c": 5.68}, "sites": [["Rb", "8h", 0.2067, 0.4071, 0], ["Os", "2a", 0, 0, 0], ["O", "8h", 0.0709, 0.777, 0]], "relaxed_in": "r²SCAN", "starting_structure": "a calculated one from the Alexandria database"}, "ground_state": {"method": "r²SCAN", "program": "dft", "energy_above_hull_meV_per_atom": 0, "magnetic_order": "antiferromagnetic"}, "notes_on_the_results": {"notes": ["Every transition is moved up by 1.22 eV, which makes the least direct gap 2.29 eV, as in HSE06. That is also its band gap, to within 0.02 eV.", "The transition across r²SCAN's least direct gap is forbidden or nearly so: its Kane energy 2|p|²/m is under 0.01 eV. The first transition at that point whose mean Kane energy is 1 eV or more lies 2.74 eV higher.", "Direct absorption that is under 1 per μm, but can still matter in a thick piece, begins at the least direct gap of 2.29 eV.", "Some polarisation reaches 1 per μm at 2.32 eV, but from 3.06 to 3.78 eV none does, and only at 3.83 eV do they all. By axis, it is first reached at 3.79 eV across c and 2.88 eV along c. In between, the strongest absorption falls back to 0.00 per μm, at 2.52 eV.", "Up to 9 eV, the mean ε₂, smoothed by 0.1 eV, has 5 peaks, of which the lowest in energy and the most prominent are 0.47 at 3.0 eV, 3.8 at 4.7 eV, 7.2 at 5.1 eV and 5.0 at 6.0 eV.", "The mean index rises by 0.0580 from 656 to 486 nm, for an Abbe number of 16.5, which doesn't count, since the crystal absorbs at or near those wavelengths.", "Sunlight (AM1.5G) offers 9.3 mA/cm² above the band gap of 2.28 eV, of which a film 500 nm thick on a mirror, with no reflection at its front, absorbs 1.6. With only the radiative loss of a perfect absorber with that gap, a film's efficiency would be 2.8%. That is as uncertain as the absorption near the edge.", "The shift exceeds the gap that it corrects, so the strength of the absorption near the edge is uncertain. Where that absorption is strong, the index is uncertain too, even at long wavelengths. In a magnet one shift for all transitions is crude, and those within an ion's own shell, which colour many such crystals, are missing. If p, d or f levels of Os form a band edge, spin–orbit coupling mixes them, which can brighten a weak or forbidden transition, though not one that parity forbids, and can shrink the spread between polarisations.", "The order of its spins splits polarisations that the given structure makes alike, so the spread of the onsets is unsure, and the birefringence may owe something to that order.", "A weaker band lies below the main absorption, and the onset at 1 per μm may be either's.", "The remaining notes are on the crystal's structure and ground state.", "Without a U, the gap in r²SCAN of a compound with moments on an open d shell can be several times too narrow."]}, "run_times": {"this_property": ["HSE06 single point with band energies (18 atoms, 24 k-points, bands at 6 k-points, spin-polarised): 52 s on 16 vCPUs (Intel Xeon).", "r²SCAN single point with independent-particle optics (18 atoms, 128 k-points, 32-point k-mesh for the optics, 158 bands, k·p interpolation between the k-points, spin-polarised): 82 s on 16 vCPUs (Intel Xeon).", "r²SCAN single point with independent-particle optics (18 atoms, 128 k-points, 1 k-point for the optics, 36 empty bands, spin-polarised): 69 s on 16 vCPUs (Intel Xeon).", "Together these used 54 vCPU-minutes."]}}